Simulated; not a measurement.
{"formula": "K2N2F", "space_group": "C2/m", "property": "band gap", "method": {"name": "HSE06, without phonons or spin–orbit coupling", "program": "dft", "known_error": "We have no test on such magnets, and in our tests on 44 magnetic insulators of 3d metals HSE06 missed the measured gap by 0.7 eV on average."}, "notes": ["Whether the gap is direct is judged in the zone of the magnetic cell, which is twice as large as the crystal's primitive cell and folds its bands.", "The remaining notes are on the crystal's structure and ground state.", "r²SCAN can choose the wrong magnetic order, or give one to a crystal that really has none."], "caution": "The crystal's structure or ground state is in some doubt; see the notes after the results.", "values": {"band_gap_eV": 1.33, "gap_type": "indirect", "least_direct_gap_eV": 1.63, "sizes_of_the_largest_moments_within_atomic_spheres_μB": {"N": 0.15}}, "structure": {"cell": {"a": 7.013, "b": 3.858, "c": 7.495, "beta": 113.34}, "sites": [["K", "4i", 0.2467, 0, 0.7873], ["N", "4i", 0.4501, 0, 0.5467], ["F", "2a", 0, 0, 0]], "relaxed_in": "r²SCAN", "starting_structure": "a calculated one from the Alexandria database"}, "ground_state": {"method": "r²SCAN", "program": "dft", "energy_above_hull_meV_per_atom": 34, "band_gap_eV": 0.18, "magnetic_order": "antiferromagnetic"}, "notes_on_the_results": {"notes": ["The remaining notes are on the crystal's structure and ground state.", "Each spin is spread over several atoms or lies between them. The spin density's absolute value adds up to 0.81 μB per formula unit, and the moments within atomic spheres, without their signs, to 0.25. The state that counts as parallel spins has a net moment of 0.97 μB per formula unit.", "In its magnetic order, a distortion strains the crystal by up to 0.6%, which is averaged out in the structure that is given."]}, "run_times": {"this_property": ["HSE06 single point with band energies, 2 runs (10 atoms, 48 k-points, spin-polarised): 31 s (bands at 14 k-points) and 35 s (bands at 8 k-points) on 16 vCPUs (Intel Xeon)."]}}